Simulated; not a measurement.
{"series": "Loss of Cl from RuClₙ as a radical, in the gas", "what_changes": "the number of ligands, n", "about": "These values are gathered from the members' own records, and the series may have further members that aren't given here. A pair of members is compared in the methods that have both. The methods disagree on it if two put it in opposite orders, each by more than any stated margin, and it's otherwise too close to tell if one is within that margin. Signs are counted likewise. A percentage is null where the mean size is within the margin. Agreement between methods doesn't show that they're right.", "quantities": [{"quantity": "the reaction's enthalpy at 298 K, in kJ/mol", "methods_and_checks": ["Single points, in Gaussian bases, on PBE0-D3(BJ) structures, with shared vibrational and spin–orbit terms. CCSD(T) is in a triple-zeta basis, with MP2's correction to quadruple zeta. A member may never have been made. The check that follows covers only the members that are marked as within it. On 30 measured transition metals' bond enthalpies (nearly all to F, Cl or methyl, and none of them to Zr or Hf), ωB97M-V is off by a mean of 18 kJ/mol (4.8%), and passes the marks that were set beforehand."], "members": [{"member": "RuCl4", "note": "The methods disagree on the spin of RuCl4: the quintet is lower in r²SCAN-D4. Every value is for the singlet. The DFT code warned of RuCl3 in CCSD(T) (reference not lowest), so that method's value is less sure.", "ωB97M-V": 232.9, "PBE0-D3(BJ)": 237.4, "r²SCAN-D4": 254.3, "ωB97M(2)": 256.6, "CCSD(T)": 228.6}, {"member": "RuCl3", "note": "RuCl2 has a degenerate ground state, whose spin–orbit lowering (about 12 kJ/mol to first order) is treated only roughly, and may be missed in part or wholly. Every method shares that error. The DFT code warned of RuCl3 in CCSD(T) (reference not lowest), so that method's value is less sure.", "ωB97M-V": 228.7, "PBE0-D3(BJ)": 242.4, "r²SCAN-D4": 276.1, "ωB97M(2)": 240.1, "CCSD(T)": 227.9}, {"member": "RuCl2", "note": "RuCl2 has a degenerate ground state, whose spin–orbit lowering (about 12 kJ/mol to first order) is treated only roughly, and may be missed in part or wholly. Every method shares that error. RuCl has a degenerate ground state, whose spin–orbit lowering (about 17 kJ/mol to first order) is treated only roughly, and may be missed in part or wholly. Every method shares that error. The DFT code warned of RuCl in CCSD(T) (reference not lowest), so that method's value is less sure.", "ωB97M-V": 384.9, "PBE0-D3(BJ)": 402.9, "r²SCAN-D4": 423.4, "ωB97M(2)": 397.9, "CCSD(T)": 400.3}, {"member": "RuCl", "note": "ωB97M-V's reaction energy is 30 kJ/mol above CCSD(T)'s 343 (both electronic), so the main value is unsure. RuCl has a degenerate ground state, whose spin–orbit lowering (about 17 kJ/mol to first order) is treated only roughly, and may be missed in part or wholly. Every method shares that error. Ru has a degenerate ground state, whose spin–orbit lowering (about 17 kJ/mol to first order) is treated only roughly, and may be missed in part or wholly. Every method shares that error. The DFT code warned of RuCl in CCSD(T) (reference not lowest), so that method's value is less sure.", "ωB97M-V": 370.2, "PBE0-D3(BJ)": 346.4, "r²SCAN-D4": 352.8, "ωB97M(2)": 348.9, "CCSD(T)": 340.0}], "agreement": {"margin": 4.0, "all methods": {"on_each_member's_sign": {"agree": 4, "disagree": 0}, "on_each_pair's_order": {"agree": 5, "disagree": 1}}, "PBE0-D3(BJ) against ωB97M-V": {"on_each_member's_sign": {"agree": 4, "disagree": 0}, "on_each_pair's_order": {"agree": 5, "disagree": 1}, "mean_difference": 3.1, "mean_absolute_difference_as_percent_of_the_mean_size": 4.9, "mean_absolute_difference_in_changes_between_members_as_percent_of_their_mean_size": 22.2}, "r²SCAN-D4 against ωB97M-V": {"on_each_member's_sign": {"agree": 4, "disagree": 0}, "on_each_pair's_order": {"agree": 5, "disagree": 1}, "mean_difference": 22.5, "mean_absolute_difference_as_percent_of_the_mean_size": 10.2, "mean_absolute_difference_in_changes_between_members_as_percent_of_their_mean_size": 34.9}, "ωB97M(2) against ωB97M-V": {"on_each_member's_sign": {"agree": 4, "disagree": 0}, "on_each_pair's_order": {"agree": 6, "disagree": 0}, "mean_difference": 6.7, "mean_absolute_difference_as_percent_of_the_mean_size": 5.7, "mean_absolute_difference_in_changes_between_members_as_percent_of_their_mean_size": 22.5}, "CCSD(T) against ωB97M-V": {"on_each_member's_sign": {"agree": 4, "disagree": 0}, "on_each_pair's_order": {"agree": 5, "disagree": 0, "too_close_to_tell": 1}, "mean_difference": -4.97, "mean_absolute_difference_as_percent_of_the_mean_size": 4.2, "mean_absolute_difference_in_changes_between_members_as_percent_of_their_mean_size": 23.2}}}, {"quantity": "the length of the bond that breaks, in Å", "methods_and_checks": ["Relaxed in PBE0-D3(BJ), in the DFT code. On 33 measured gas-phase bond lengths, PBE0-D3(BJ) is off by a mean of 0.009 Å (0.5%), and passes the marks that were set beforehand."], "members": [{"member": "RuCl4", "PBE0-D3(BJ)": 2.17}, {"member": "RuCl3", "PBE0-D3(BJ)": 2.204}, {"member": "RuCl2", "PBE0-D3(BJ)": 2.234}, {"member": "RuCl", "PBE0-D3(BJ)": 2.254}]}]}